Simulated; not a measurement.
{"formula": "CaUF6", "space_group": "Fm-3m", "property": "magnetic ground state among collinear orders", "method": {"name": "r²SCAN+U (U = 1 eV on uranium)", "program": "dft", "known_error": "On oxides and halides of Ce and uranium we have tested it on only two measured magnets, which are too few to give its error."}, "notes": ["The moments are spins alone, and a site's is that within a sphere whose radius is about 0.4 of its atom's shortest bond.", "The values with spin–orbit coupling rest on a further run, with no atom moved and the spins started along c. All the others leave it out. A small change in an actinide's spin doesn't show that the coupling matters little.", "The moments on uranium are the spins alone, without the orbital moment, which opposes the spin and is usually as large or larger. The real moments on uranium, and their order, may be quite different, or they may vanish.", "In our tests on UO₂, CeO₂ and CeF₃, the gap in r²SCAN+U was about 1 to 3 eV too narrow (against the measured gaps in Chen and Kaltsoyannis, J. Phys. Chem. C 126, 11426, 2022; Lukens et al., Chemical Science, 2023; and Itoh et al., Journal of Luminescence, 2009).", "With spin–orbit coupling a gap in r²SCAN+U is usually too narrow, so it needn't be nearer the real one than the gap without."], "caution": "Some of these results are doubtful; see the notes after them.", "values": {"magnetic_order": "ferromagnetic", "kind_of_order_is_decided_in_this_method": false, "net_moment_μB_per_formula_unit": 2.0, "magnetisation_T": 0.13, "site_moments_μB": {"U": 1.67}, "with_spin_orbit": {"sizes_of_spin_moments_μB": {"U": 1.57}, "net_spin_moment_μB_per_formula_unit": 1.9}, "without_it_on_the_same_k_points": {"sizes_of_spin_moments_μB": {"U": 1.67}, "net_spin_moment_μB_per_formula_unit": 2.0}, "list_of_orders": [{"order": "spins opposed in none of the U–U pairs at 6.22 Å and all at 6.34 Å", "energy_meV_per_magnetic_atom": -0.1}, {"order": "spins opposed in 2/3 of the U–U pairs at 6.22 Å and 1/3 at 6.34 Å", "energy_meV_per_magnetic_atom": -0.1}, {"order": "parallel spins", "energy_meV_per_magnetic_atom": 0}, {"order": "spins opposed in 2/3 of the U–U pairs at 6.22 Å and 2/3 at 6.34 Å", "energy_meV_per_magnetic_atom": 0.1}]}, "structure": {"cell": {"a": 8.884}, "sites": [["Ca", "4a", 0, 0, 0], ["U", "4b", 0.5, 0.5, 0.5], ["F", "24e", 0.2536, 0, 0]], "relaxed_in": "r²SCAN+U (U = 1 eV on uranium)", "starting_structure": "a calculated one from the Alexandria database"}, "ground_state": {"method": "r²SCAN+U", "program": "dft", "energy_above_hull_meV_per_atom": 103}, "notes_on_the_results": {"notes": ["By their coarse meshes of k-points, the list's energies can be several meV off.", "The lowest orders that were compared lie within 1 meV per magnetic atom of each other, so in this method the crystal would order only below about 10 K, if at all, unless other pairs of spins couple more strongly.", "The crystal lies 103 meV per atom above another structure of this formula, one from our own calculations in space group Pmn2_1.", "The magnetic order is undecided, since the lowest states are too close to rank with confidence. One of them has opposed spins and no net moment, and the values are for another.", "This is the lowest state found from five collinear starts. The list's distances and energies, per U, are from rougher runs with fewer k-points, on the structure relaxed from parallel spins. With the full k-points, and relaxed only where that promised a gain, the best other state lies within 0.1 meV per U of it. The list leaves out the state without moments, which lies at +966.", "An order of the f orbitals strains the crystal by up to 1.9% and shifts atoms by up to 0.02 Å, which is averaged out in the structure that is given.", "The electrons with a U may settle in several states, and this is the lowest that a search found in this cell. The orbitals with a U have less symmetry than the starting structure, and the atoms were free to follow. An order of f orbitals can distort a crystal far more here than it really does. A run that starts from free atoms' orbitals, with high parallel spins, ends instead in a metal. That lies 114 meV per atom above the lowest state that a search of the orbitals finds, with both on a starting guess that a learned potential had relaxed and DFT hadn't."]}}